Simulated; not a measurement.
{"formula": "BeSnAsP", "space_group": "Cc", "property": "band gap", "method": {"name": "HSE06, without phonons or spin–orbit coupling, but for the values that name the coupling", "program": "dft", "known_error": "In our tests on 150 semiconductors to which it gave 1 to 4 eV, HSE06 missed the measured gap by 0.3 eV on average, and was up to about 1 eV too narrow in ionic ones."}, "notes": ["HSE06's band edges were sought on its k-mesh, at points where the ground state's bands lie at or near their edges, and where its own levels pointed to a narrower gap. So a place that symmetry doesn't fix is usually taken from those bands, and is only rough.", "The change that spin–orbit coupling makes to the gap is from HSE06 made self-consistent with it.", "In our tests on 16 gaps under 4 eV, HSE06 with the coupling was 0.2 eV narrower than measured on average, and it can be 1 eV narrower in an ionic crystal.", "Coordinates of k are in the reciprocal axes of the conventional cell."], "structure": {"cell": {"a": 7.8, "b": 7.793, "c": 6.754, "beta": 125}, "sites": [["Be", "4a", 0, 0.1161, 0], ["Sn", "4a", 0.0118, 0.3711, 0.4994], ["As", "4a", 0.354, 0.152, 0.2493], ["P", "4a", 0.406, 0.4002, 0.7498]], "relaxed_in": "r²SCAN", "starting_structure": "a calculated one from the Open Quantum Materials Database"}, "values": {"band_gap_eV": 1.39, "gap_type": "indirect", "valence_top_at": "Γ", "conduction_bottom_at": "near k = (0.01, 0, 0.35)", "least_direct_gap_eV": 1.55, "least_direct_gap_at": "Γ", "band_gap_with_spin_orbit_eV": 1.33, "least_direct_gap_with_spin_orbit_eV": 1.49}, "ground_state": {"method": "r²SCAN", "program": "dft", "energy_above_hull_meV_per_atom": 5, "band_gap_eV": 1.01, "band_gap_with_spin_orbit_eV": 0.96, "magnetic_order": "none"}, "run_times": {"this_property": ["HSE06 single point with band energies, 2 runs (8 atoms): 8 s (3×3×3 k-mesh, bands at 1 k-point) and 31 s (100 k-points, bands at 4 k-points) on 16 vCPUs (AMD EPYC).", "HSE06+SOC single point with band energies (8 atoms, 3×3×3 k-mesh, bands at 1 k-point): 78 s on 16 vCPUs (AMD EPYC).", "Together these used 31 vCPU-minutes."]}}